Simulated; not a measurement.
{"formula": "RbKIn2Cl8", "space_group": "I-4", "property": "effective masses", "method": {"name": "r²SCAN+rVV10 without spin–orbit coupling or phonons, as the bare bands' conductivity masses, averaged over each edge's carriers at 300 K", "program": "The DFT code and BoltzTraP2 26.3.1", "known_error": "We have no test on bands as narrow as its holes', whose masses depend strongly on the functional, and whose real carriers often hop as small polarons, while in our tests the electrons' masses of 12 semiconductors were 8% off HSE06's."}, "notes": ["A carrier's mass is the harmonic mean over directions.", "The distance to the next band is the least at one k-point, among the states within 0.1 eV of the edge.", "Spin–orbit coupling splits a degenerate valence top, and can make the holes' density-of-states mass lighter.", "Values are capped at 50 mₑ. A heavier mass is only rough, and the interpolation's noise can make it far too light.", "The remaining notes are on the crystal's structure and ground state.", "The gap of a halide in r²SCAN+rVV10 is typically 25 to 35% too narrow, by our tests."], "values": {"electron_mass_mₑ": 0.63, "electron_masses_by_direction_mₑ": {"in the ab plane": 0.59, "along c": 0.7}, "electron_density_of_states_mass_mₑ": 0.61, "effective_density_of_conduction_states_at_300_K_per_cm3": 1.2e+19, "conduction_bottom_at": "Γ", "distance_to_the_next_conduction_band_eV": 0.95, "hole_mass_mₑ": 6.2, "hole_masses_by_direction_mₑ": {"in the ab plane": 4.3, "along c": "over 50"}, "hole_density_of_states_mass_mₑ": 11, "effective_density_of_valence_states_at_300_K_per_cm3": 9.4e+20, "valence_top_at": "Γ", "distance_to_the_next_valence_band_eV": 0.0}, "structure": {"cell": {"a": 6.912, "c": 15.11}, "sites": [["Rb", "2a", 0, 0, 0], ["K", "2c", 0, 0.5, 0.25], ["In", "2b", 0, 0, 0.5], ["In", "2d", 0, 0.5, 0.75], ["Cl", "8g", 0.1571, 0.24, 0.4123], ["Cl", "8g", 0.1659, 0.7393, 0.8346]], "relaxed_in": "r²SCAN+rVV10", "starting_structure": "a calculated one from the Alexandria database"}, "ground_state": {"method": "r²SCAN+rVV10", "program": "dft", "energy_above_hull_meV_per_atom": 29, "magnetic_order": "none"}, "notes_on_the_results": {"notes": ["Holes, whose edge lies at Γ: 4.28 mₑ in the ab plane and 61 along c, with a harmonic mean of 6.20. Their density-of-states mass, with all bands and valleys, is 11.2 mₑ. Two bands meet at the edge, to within 5 meV."]}, "run_times": {"this_property": ["r²SCAN+rVV10 single point with band energies (12 atoms, 32 k-points, bands at 26 k-points): 16 s on 4 vCPUs (AMD EPYC).", "r²SCAN+rVV10 single point with band energies, 4 runs (12 atoms, 32 k-points): from 11 s (bands at 93 k-points) to 43 s (bands at 320 k-points) on 16 vCPUs, summing to 1.7 min.", "BoltzTraP2, band interpolation and Boltzmann transport (12 atoms, 8 bands, 259 irreducible k-points): 4 s on 4 vCPUs (Intel Xeon).", "Together these used 28 vCPU-minutes."]}}